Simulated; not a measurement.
{"material": "P4/mmm TiAlN₂(001) [rock salt (100)] on Pm-3m YB₆(111)", "family": "joints between two conductors", "design": {"substrate": "YB6", "film": "TiAlN2", "fit": 1}, "method": "One abrupt interface between two stoichiometric slabs in vacuum, at 0 K, with the film strained to the substrate. Indices are on the axes of each space group's standard setting. Each crystal was relaxed beforehand in r²SCAN+rVV10 in VASP. The learned potential PET-MAD ranked its faces and endings, and with D3 chose the arrangement, and but for magnetic metals and some other magnets set the film's thinning and inner displacements and each slab's far face, which DFT holds as they are. r²SCAN+rVV10 in our DFT code (PAW, 480 eV, dipole correction) relaxed up to 6 Å on each side of the interface, and the same atoms of each slab alone, for up to three pairs of endings. The values are those of the pair with the highest work of separation less the cost of its two cuts, which is the potential's less what the bare slabs gain in DFT.", "check_against_measurements": {"summary": "The works were compared with published values for 30 pairs. The 6 pairs of solid elements, whose values rest on estimated surface energies, were 0.27 J/m² off (root mean square), but the 24 of a metal on a carbide, nitride or boride, mostly measured as liquid drops and then raised by 28% (the median by which the solid metals' calculated surface energies exceed their liquids' measured surface tensions), were 1.3 J/m² too high on average, and their differences hardly beat predicting none (1.15 against 1.26 J/m²). The work functions of 41 faces, nearly all of elements, were 0.31 eV off, and 0.11 eV too low on average. Works between other compounds, and the distance, are unchecked. About a fifth of the library was added after this comparison: most of its magnets, ordered alloys and semimetals, every crystal of over 24 atoms, and those with Pr, Nd or a noble gas.", "properties": {"work of separation": {"bar": "missed, with an error in a change of 1.18 J/m², against a bar of 0.45 and 1.44 for predicting no change", "least_change_taken_as_resolved": "1.45 J/m²"}, "contact potential": {"bar": "missed, with an error in a change of 0.41 eV, against a bar of 0.30 and 0.82 for predicting no change", "least_change_taken_as_resolved": "0.45 eV"}}}, "warnings": ["Under this face, TiAlN₂'s ordered cell has planes with unlike shares of Al and Ti, where a random alloy's are alike. So its bare levels and the values belong to this ordering and ending, and needn't be the alloy's.", "TiAlN₂ is a small ordered cell, which stands for a crystal whose mixed atoms are usually disordered.", "Nothing tests how far the two crystals would react in time, or whether this interface could be grown. Other faces, endings or oxygen contents can give very different values."], "substrate": {"formula": "YB6", "space_group": "Pm-3m", "lattice_lengths_A": [4.086, 4.086, 4.086], "face": "(111)", "cells_in_the_ending": 1, "outer_planes_before_relaxing": "B₃, Y at 0.5 Å, B₃ at 0.9 Å, B₃ at 2.4 Å", "on_the_relaxed_bare_face": "each element's outermost atom lies at a depth of 0.0 Å for B and 0.6 Å for Y", "bare_work_function_eV": 4.25}, "film": {"formula": "TiAlN2", "space_group": "P4/mmm", "lattice_lengths_A": [2.923, 2.923, 4.207], "face": "(001)", "cells_in_the_ending": 1, "outer_planes_before_relaxing": "TiN, AlN at 2.1 Å", "on_the_relaxed_bare_face": "each element's outermost atom lies at a depth of 0.0 Å for N, 0.0 Å for Ti and 2.1 Å for Al", "note": "The lattice lengths are the unstrained crystal's, and the bare levels the strained film's.", "bare_work_function_eV": 1.68}, "fit": "10 cells of TiAlN₂(001) on 3 of YB₆(111), with [010] along [10-1], in 86.7 Å² and 225 atoms; the film is strained by +2.7% and −1.2% in the plane and −0.3% along its normal", "values": {"work_of_separation_J_per_m2": 1.88, "shortest_distance_across_A": 1.57, "contact_potential_eV": -2.57}, "standard_errors": {}, "definitions": {"work_of_separation_J_per_m2": "The energy to part the interface into two relaxed slabs, with the film still strained.", "shortest_distance_across_A": "The shortest distance between an atom of the substrate and one of the film.", "contact_potential_eV": "The film's work function less the substrate's, on the bare faces that join."}, "search": ["the learned potential PET-MAD, with D3's dispersion, relaxed 32 placings of 2 pairs of endings, and has a work of separation of 1.72 J/m² for this one", "YB₆ ends, before relaxing and in one cell of its face, in B₃, Y at 0.5 Å, B₃ at 0.9 Å, B₃ at 2.4 Å", "TiAlN₂ ends, before relaxing and in one cell of its face, in TiN, AlN at 2.1 Å", "TiAlN₂'s indices are on its ordered cell's axes, and its (001) is the (100) face of its parent rock salt"], "other_endings": ["in the same DFT with TiAlN₂ ending in AlN, TiN at 2.1 Å, which ranks 0.57 J/m² behind: contact potential −1.58 eV and work of separation 1.31 J/m², with a bare work function of 2.67 eV for TiAlN₂ and N–B nearest across (its joined cell's furthest atom, of B, moved 0.60 Å)"], "bonding": "shortest distance across 1.57 Å (N–B, the film's atom first); contacts within 1.17 times their covalent radii and 0.7 Å of both atoms' shortest: N–B 2.3 per nm² at 1.57–1.59 Å, Ti–B 13.8 per nm² at 2.28–2.84 Å, N–Y 3.5 per nm² at 2.58–2.73 Å, Ti–Y 2.3 per nm² at 3.23 Å", "structure": {"cell_A": [[5.778, 0.0, 0.0], [-2.889, 15.012, 0.0], [0.0, 0.0, 35.84]], "symbols": "B B B Y B B B B B B Y B B B B B B Y B B B B B B Y B B B B B B Y B B B B B B Y B B B B B B Y B B B B B B Y B B B B B B Y B B B B B B Y B B B B B B Y B B B B B B Y B B B B B B Y B B B B B B Y B B B B B B Y B B B Al N Ti N Al N Ti N Al N Ti N Al N Ti N Al N Ti N Al N Ti N Al N Ti N Al N Ti N Al N Ti N Al N Ti N Al N Ti N Al N Ti N Al N Ti N Al N Ti N Al N Ti N Al N Ti N Al N Ti N Al N Ti N Al N Ti N Al N Ti N Al N Ti N Al N Ti N Al N Ti N Al N Ti N Al N Ti N Al N Ti N Al N Ti N Al N Ti N Al N Ti N Al N Ti N", "substrate_atoms": 105, "positions_from_the_learned_potential_A": [[4.98, 0.46, 6.64], [2.89, 4.08, 6.64], [0.8, 0.46, 6.63], [-0.01, 3.34, 7.22], [3.75, 1.17, 7.36], [2.89, 2.65, 7.36], [2.04, 1.18, 7.36], [2.03, 2.16, 8.82], [2.89, 0.67, 8.82], [3.75, 2.16, 8.82], [0.0, 0.0, 9.32], [0.88, 2.83, 9.75], [-0.0, 4.35, 9.76], [4.9, 2.83, 9.76], [4.91, 3.84, 11.16], [0.0, 2.33, 11.17], [0.87, 3.84, 11.16], [2.89, 1.67, 11.62], [3.77, 4.55, 12.09], [0.0, 0.99, 12.05], [2.01, 4.55, 12.09], [4.92, 0.49, 13.44], [2.89, 3.98, 13.44], [0.87, 0.47, 13.45], [0.02, 3.28, 13.86], [3.76, 1.16, 14.33], [2.89, 2.62, 14.27], [2.04, 1.15, 14.34], [2.04, 2.2, 15.74], [2.92, 0.7, 15.76], [3.76, 2.21, 15.73], [0.03, 0.29, 16.06], [0.8, 2.97, 16.4], [0.02, 4.27, 17.26], [5.0, 2.99, 16.38], [2.09, 5.46, 6.64], [0.01, 9.08, 6.64], [3.69, 5.46, 6.63], [2.88, 8.34, 7.22], [0.86, 6.18, 7.36], [0.0, 7.66, 7.36], [-0.85, 6.18, 7.36], [-0.86, 7.17, 8.82], [-0.0, 5.68, 8.82], [0.86, 7.17, 8.82], [2.89, 5.01, 9.32], [3.77, 7.83, 9.75], [2.89, 9.35, 9.76], [2.01, 7.83, 9.76], [2.02, 8.84, 11.16], [2.89, 7.34, 11.17], [3.76, 8.84, 11.16], [0.0, 6.67, 11.62], [0.87, 9.49, 12.11], [2.89, 6.04, 12.15], [-0.88, 9.5, 12.11], [2.01, 5.48, 13.58], [-0.01, 8.93, 13.5], [3.78, 5.47, 13.58], [2.94, 8.21, 14.01], [0.87, 6.1, 14.62], [-0.01, 7.6, 14.47], [-0.86, 6.1, 14.63], [-0.88, 7.3, 15.97], [0.01, 5.78, 16.22], [0.89, 7.31, 15.95], [2.9, 4.67, 16.08], [3.71, 8.27, 16.53], [2.91, 9.65, 17.24], [2.09, 8.28, 16.51], [-0.8, 10.47, 6.64], [2.89, 14.09, 6.64], [0.8, 10.47, 6.63], [-0.01, 13.35, 7.22], [-2.03, 11.18, 7.36], [2.89, 12.66, 7.36], [2.04, 11.18, 7.36], [2.03, 12.17, 8.82], [2.89, 10.68, 8.82], [-2.03, 12.17, 8.82], [0.0, 10.01, 9.32], [0.88, 12.84, 9.75], [-0.0, 14.36, 9.76], [-0.88, 12.84, 9.76], [-0.87, 13.84, 11.16], [0.0, 12.34, 11.17], [0.87, 13.84, 11.16], [2.89, 11.68, 11.62], [-2.03, 14.5, 12.05], [-0.0, 11.01, 12.13], [2.03, 14.51, 12.05], [-0.88, 10.48, 13.56], [2.88, 13.98, 13.45], [0.88, 10.46, 13.54], [-0.01, 13.38, 14.21], [-2.03, 11.17, 14.53], [2.85, 12.67, 14.4], [2.02, 11.14, 14.51], [1.95, 12.27, 15.86], [2.89, 10.83, 16.03], [-2.05, 12.33, 15.86], [0.03, 10.05, 16.16], [0.81, 12.99, 16.77], [0.01, 14.45, 16.76], [-0.95, 13.13, 16.74], [0.02, 7.12, 29.12], [1.46, 8.62, 29.21], [1.47, 8.62, 27.06], [0.02, 7.12, 27.06], [0.02, 7.12, 24.99], [1.47, 8.62, 24.99], [1.46, 8.64, 22.92], [0.02, 7.12, 22.92], [0.02, 7.14, 20.88], [1.46, 8.66, 20.87], [1.45, 8.57, 18.77], [0.02, 7.14, 18.94], [2.91, 7.12, 29.12], [-1.43, 8.62, 29.21], [-1.42, 8.62, 27.06], [2.91, 7.12, 27.06], [2.91, 7.12, 24.99], [-1.42, 8.62, 24.99], [-1.42, 8.64, 22.92], [2.91, 7.12, 22.93], [2.91, 7.13, 20.9], [-1.42, 8.66, 20.88], [-1.4, 8.57, 18.77], [2.91, 7.12, 19.01], [0.02, 10.13, 29.12], [1.46, 11.63, 29.21], [1.47, 11.63, 27.06], [0.02, 10.12, 27.06], [0.02, 10.12, 24.99], [1.47, 11.63, 24.99], [1.47, 11.6, 22.92], [0.02, 10.13, 22.96], [0.02, 10.16, 20.78], [1.48, 11.57, 20.87], [1.47, 11.71, 18.69], [0.03, 10.14, 18.7], [2.91, 10.13, 29.12], [-1.43, 11.63, 29.21], [-1.42, 11.63, 27.06], [2.91, 10.12, 27.06], [2.91, 10.12, 24.99], [-1.42, 11.63, 24.99], [-1.43, 11.6, 22.92], [2.91, 10.12, 22.96], [2.92, 10.14, 20.81], [-1.44, 11.58, 20.87], [-1.39, 11.74, 18.62], [2.92, 10.11, 18.77], [0.02, 13.13, 29.12], [1.46, 14.63, 29.21], [1.47, 14.63, 27.06], [0.02, 13.13, 27.06], [0.02, 13.13, 24.99], [1.47, 14.63, 24.99], [1.48, 14.65, 22.91], [0.02, 13.13, 22.95], [0.02, 13.13, 20.97], [1.48, 14.66, 20.9], [1.41, 14.54, 18.75], [0.02, 13.1, 19.16], [2.91, 13.13, 29.12], [-1.43, 14.63, 29.21], [-1.42, 14.63, 27.06], [2.91, 13.13, 27.06], [2.91, 13.13, 24.99], [-1.42, 14.63, 24.99], [-1.44, 14.65, 22.92], [2.91, 13.12, 22.94], [2.92, 13.12, 20.86], [-1.44, 14.66, 20.9], [-1.39, 14.54, 18.75], [2.9, 13.11, 18.95], [2.91, 1.12, 29.12], [4.35, 2.62, 29.21], [4.36, 2.62, 27.06], [2.91, 1.12, 27.06], [2.91, 1.12, 24.99], [4.36, 2.62, 24.99], [4.36, 2.62, 22.9], [2.91, 1.13, 22.93], [2.91, 1.12, 20.83], [4.37, 2.64, 20.81], [4.33, 2.58, 18.62], [2.91, 1.16, 18.89], [0.02, 1.12, 29.12], [1.46, 2.62, 29.21], [1.47, 2.62, 27.06], [0.02, 1.12, 27.06], [0.02, 1.12, 24.99], [1.47, 2.62, 24.99], [1.46, 2.62, 22.9], [0.02, 1.13, 22.95], [0.02, 1.1, 20.77], [1.45, 2.63, 20.81], [1.49, 2.58, 18.63], [0.02, 1.05, 18.74], [2.91, 4.12, 29.12], [4.35, 5.62, 29.21], [4.36, 5.62, 27.06], [2.91, 4.12, 27.06], [2.91, 4.12, 24.99], [4.36, 5.62, 24.99], [4.35, 5.6, 22.91], [2.91, 4.11, 22.93], [2.91, 4.1, 20.76], [4.36, 5.59, 20.85], [4.34, 5.71, 18.79], [2.91, 4.15, 18.71], [0.02, 4.12, 29.12], [1.46, 5.62, 29.21], [1.47, 5.62, 27.06], [0.02, 4.12, 27.06], [0.02, 4.12, 24.99], [1.47, 5.62, 24.99], [1.47, 5.6, 22.91], [0.02, 4.12, 22.94], [0.02, 4.1, 20.81], [1.46, 5.59, 20.85], [1.47, 5.71, 18.79], [0.02, 4.16, 18.84]], "relaxed_positions_A": [[4.98, 0.46, 6.64], [2.89, 4.08, 6.64], [0.8, 0.46, 6.63], [-0.01, 3.34, 7.22], [3.75, 1.17, 7.36], [2.89, 2.65, 7.36], [2.04, 1.18, 7.36], [2.03, 2.16, 8.82], [2.89, 0.67, 8.82], [3.75, 2.16, 8.82], [0.0, 0.0, 9.32], [0.88, 2.83, 9.75], [-0.0, 4.35, 9.76], [4.9, 2.83, 9.76], [4.91, 3.84, 11.16], [0.0, 2.33, 11.17], [0.87, 3.84, 11.16], [2.89, 1.67, 11.62], [3.77, 4.54, 12.11], [0.0, 0.99, 12.08], [2.01, 4.54, 12.11], [4.91, 0.47, 13.49], [2.89, 3.98, 13.48], [0.87, 0.47, 13.49], [-0.0, 3.26, 13.9], [3.76, 1.15, 14.41], [2.89, 2.62, 14.34], [2.02, 1.15, 14.41], [2.04, 2.21, 15.82], [2.9, 0.68, 15.85], [3.75, 2.21, 15.82], [0.01, 0.39, 16.1], [0.8, 3.01, 16.45], [0.0, 4.3, 17.32], [4.99, 3.01, 16.46], [2.09, 5.46, 6.64], [0.01, 9.08, 6.64], [3.69, 5.46, 6.63], [2.88, 8.34, 7.22], [0.86, 6.18, 7.36], [0.0, 7.66, 7.36], [-0.85, 6.18, 7.36], [-0.86, 7.17, 8.82], [-0.0, 5.68, 8.82], [0.86, 7.17, 8.82], [2.89, 5.01, 9.32], [3.77, 7.83, 9.75], [2.89, 9.35, 9.76], [2.01, 7.83, 9.76], [2.02, 8.84, 11.16], [2.89, 7.34, 11.17], [3.76, 8.84, 11.16], [0.0, 6.67, 11.62], [0.87, 9.5, 12.12], [2.89, 6.04, 12.17], [-0.87, 9.5, 12.13], [2.0, 5.47, 13.61], [-0.0, 8.93, 13.52], [3.78, 5.47, 13.61], [2.88, 8.17, 14.1], [0.88, 6.1, 14.68], [-0.0, 7.6, 14.5], [-0.87, 6.1, 14.68], [-0.88, 7.32, 16.0], [-0.0, 5.79, 16.28], [0.88, 7.32, 16.0], [2.89, 4.69, 16.13], [3.7, 8.24, 16.64], [2.89, 9.66, 17.31], [2.07, 8.25, 16.63], [-0.8, 10.47, 6.64], [2.89, 14.09, 6.64], [0.8, 10.47, 6.63], [-0.01, 13.35, 7.22], [-2.03, 11.18, 7.36], [2.89, 12.66, 7.36], [2.04, 11.18, 7.36], [2.03, 12.17, 8.82], [2.89, 10.68, 8.82], [-2.03, 12.17, 8.82], [0.0, 10.01, 9.32], [0.88, 12.84, 9.75], [-0.0, 14.36, 9.76], [-0.88, 12.84, 9.76], [-0.87, 13.84, 11.16], [0.0, 12.34, 11.17], [0.87, 13.84, 11.16], [2.89, 11.68, 11.62], [-2.03, 14.5, 12.08], [0.0, 11.01, 12.15], [2.03, 14.5, 12.08], [-0.87, 10.47, 13.58], [2.89, 13.97, 13.48], [0.88, 10.46, 13.58], [-0.01, 13.4, 14.23], [-2.02, 11.14, 14.58], [2.88, 12.65, 14.44], [2.03, 11.13, 14.57], [1.98, 12.29, 15.89], [2.89, 10.83, 16.1], [-2.01, 12.32, 15.9], [0.01, 10.04, 16.17], [0.84, 12.99, 16.83], [0.01, 14.43, 16.85], [-0.9, 13.05, 16.83], [0.01, 7.11, 29.22], [1.45, 8.61, 29.3], [1.45, 8.61, 27.16], [0.01, 7.1, 27.15], [0.01, 7.1, 25.09], [1.45, 8.61, 25.09], [1.44, 8.63, 23.0], [0.01, 7.1, 23.01], [0.0, 7.13, 20.96], [1.44, 8.64, 20.95], [1.4, 8.55, 18.81], [0.0, 7.13, 19.01], [2.89, 7.11, 29.22], [-1.44, 8.61, 29.3], [-1.44, 8.61, 27.16], [2.89, 7.1, 27.15], [2.9, 7.1, 25.09], [-1.44, 8.61, 25.09], [-1.43, 8.63, 23.0], [2.89, 7.1, 23.01], [2.89, 7.12, 20.99], [-1.43, 8.64, 20.95], [-1.4, 8.55, 18.8], [2.89, 7.1, 19.11], [0.01, 10.11, 29.22], [1.45, 11.61, 29.3], [1.45, 11.61, 27.16], [0.01, 10.11, 27.15], [0.01, 10.11, 25.09], [1.45, 11.61, 25.09], [1.46, 11.58, 23.01], [0.01, 10.11, 23.05], [0.0, 10.15, 20.84], [1.46, 11.55, 20.95], [1.44, 11.73, 18.67], [0.01, 10.14, 18.75], [2.89, 10.11, 29.22], [-1.44, 11.61, 29.3], [-1.44, 11.61, 27.16], [2.89, 10.11, 27.15], [2.9, 10.11, 25.09], [-1.44, 11.61, 25.09], [-1.45, 11.58, 23.01], [2.9, 10.1, 23.05], [2.9, 10.12, 20.85], [-1.45, 11.55, 20.95], [-1.41, 11.74, 18.66], [2.9, 10.09, 18.84], [0.01, 13.11, 29.22], [1.45, 14.61, 29.3], [1.45, 14.61, 27.16], [0.01, 13.11, 27.15], [0.01, 13.11, 25.09], [1.45, 14.61, 25.09], [1.47, 14.64, 23.0], [0.01, 13.11, 23.02], [0.0, 13.11, 21.04], [1.47, 14.65, 20.96], [1.39, 14.53, 18.75], [0.01, 13.08, 19.23], [2.89, 13.11, 29.22], [-1.44, 14.61, 29.3], [-1.44, 14.61, 27.16], [2.89, 13.11, 27.15], [2.9, 13.11, 25.09], [-1.44, 14.61, 25.09], [-1.46, 14.64, 23.0], [2.89, 13.11, 23.02], [2.9, 13.1, 20.92], [-1.46, 14.65, 20.96], [-1.38, 14.53, 18.75], [2.89, 13.09, 19.0], [2.89, 1.1, 29.22], [4.34, 2.6, 29.3], [4.34, 2.6, 27.16], [2.89, 1.1, 27.15], [2.9, 1.1, 25.09], [4.34, 2.6, 25.09], [4.35, 2.61, 22.99], [2.89, 1.11, 23.01], [2.89, 1.12, 20.88], [4.36, 2.62, 20.88], [4.29, 2.57, 18.59], [2.89, 1.16, 18.96], [0.01, 1.1, 29.22], [1.45, 2.6, 29.3], [1.45, 2.6, 27.16], [0.01, 1.1, 27.15], [0.01, 1.1, 25.09], [1.45, 2.6, 25.09], [1.44, 2.61, 22.99], [0.0, 1.12, 23.05], [0.0, 1.09, 20.78], [1.43, 2.62, 20.88], [1.49, 2.57, 18.58], [0.0, 1.02, 18.76], [2.89, 4.11, 29.22], [4.34, 5.6, 29.3], [4.34, 5.6, 27.16], [2.89, 4.1, 27.15], [2.9, 4.1, 25.09], [4.34, 5.6, 25.09], [4.34, 5.58, 22.99], [2.9, 4.09, 23.02], [2.89, 4.07, 20.81], [4.34, 5.56, 20.93], [4.32, 5.73, 18.84], [2.89, 4.12, 18.77], [0.01, 4.11, 29.22], [1.45, 5.6, 29.3], [1.45, 5.6, 27.16], [0.01, 4.1, 27.15], [0.01, 4.1, 25.09], [1.45, 5.6, 25.09], [1.45, 5.58, 22.99], [0.01, 4.09, 23.03], [0.01, 4.06, 20.84], [1.45, 5.56, 20.93], [1.47, 5.72, 18.84], [0.0, 4.14, 18.88]], "largest_force_eV_per_A": 0.025}, "run_times": ["structure search with the learned potential PET-MAD and D3 (225 atoms): 351 s on 16 vCPUs (Intel Xeon).", "r²SCAN+rVV10 relaxation of a slab in our DFT code, 5 runs (105 to 225 atoms): 57 to 1,179 s each on 16 vCPUs (AMD EPYC, Intel Xeon).", "r²SCAN+rVV10 single point of a slab in our DFT code, 5 runs (105 to 225 atoms): 39 to 292 s each on 16 vCPUs (AMD EPYC, Intel Xeon)."]}